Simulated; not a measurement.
{"formula": "RbBe2PuCl8", "space_group": "R-3", "property": "magnetic ordering temperature, exchange couplings and magnons", "method": {"name": "r²SCAN+U (U = 1 eV on Pu) fit to collinear orders' energies, with a classical Monte Carlo", "program": "The DFT code and UppASD 6.0.2", "known_error": "Our tests had too few crystals with such spins to give its error."}, "notes": ["These values belong to the calculated collinear order, which may well not be the real one, and another order would have others.", "The couplings are from the energies of collinear orders, with the relaxed crystal held. 6 runs were made, in cells of up to 24 atoms. The k-meshes have 16 to 18 points. The order's distortion, which is averaged out of the structure, is left out of these runs too. It lowers the calculated order, so the model can understate that order's stability and its ordering temperature.", "The Curie–Weiss temperature is much rougher than an ordering temperature, and can have the wrong sign where couplings compete.", "With the same couplings, quantum spins S would have mean-field and Curie–Weiss temperatures (S + 1)/S times as large as these classical ones.", "With a U the couplings and magnons may still be too strong. Classical spins order too low, which can hide that in the temperature.", "The remaining notes are on the crystal's structure and ground state.", "With spin–orbit coupling a gap in r²SCAN+U is usually too narrow, so it needn't be nearer the real one than the gap without.", "r²SCAN+U can choose the wrong magnetic order, or give one to a crystal that really has none."], "caution": "Some of these results are doubtful; see the notes after them.", "structure": {"cell": {"a": 6.22, "c": 27.973}, "sites": [["Rb", "3a", 0, 0, 0], ["Be", "6c", 0, 0, 0.2525], ["Pu", "3b", 0, 0, 0.5], ["Cl", "6c", 0, 0, 0.3215], ["Cl", "18f", 0.0117, 0.3162, 0.7744]], "relaxed_in": "r²SCAN+U (U = 1 eV on Pu)", "starting_structure": "a calculated one from the Alexandria database"}, "values": {"curie_temperature_K": null}, "ground_state": {"method": "r²SCAN+U", "program": "dft", "energy_above_hull_meV_per_atom": 38, "magnetic_order": "ferromagnetic", "kind_of_order_is_decided_in_this_method": false}, "notes_on_the_results": {"notes": ["Because of the f moments of Pu, none of the figures below is given as a value.", "They are fitted to E = −Σ J e·e over pairs of unit vectors, so a positive J favours parallel spins. There are 2 couplings, out to 10.0 Å, which take in those of longer bonds. The fit misses the energies by 0.00 meV per spin, where those energies span 0.12 meV per spin. The spins are Pu 5.0 μB, by the orders' net moments. Spin–orbit coupling is left out, and the functional describes the f moments of Pu badly, so what follows may be far from the truth.", "The chief couplings in meV, each with the first atom's number of such neighbours: Pu–Pu +0.03 (6 at 6.22 Å), 0.00 (6 at 9.99 Å).", "All of one atom's couplings add up to: Pu +0.18 meV.", "In the model this order is stable against every small turn, so no spiral, canting or other order lies lower.", "In a classical Monte Carlo (UppASD) it orders at 0.39 K, against 0.72 K in mean field. In one direction its order has next to no stiffness, since its layers or chains are hardly coupled or since couplings cancel, and a lone layer or chain of such spins never quite orders. So the Monte Carlo's figure is only an estimate: the temperature at which the order spreads across the finite sample that was simulated, or across one of its layers. Whether and where the real crystal orders would depend on its anisotropy and on quantum fluctuations, which are left out. The Curie–Weiss temperature is +0.72 K for these classical spins.", "Magnons, by UppASD's linear spin-wave theory without anisotropy: their band is 0.11 meV wide, and the long waves' energy doesn't go as the square of their wavevector, so no stiffness is given for them.", "The remaining notes are on the crystal's structure and ground state.", "The ground state's moments on plutonium are the spins alone, without the orbital moments that spin–orbit coupling brings. The real moments on plutonium, and their order, may be quite different, or they may vanish.", "The magnetic order is undecided, since the lowest states are too close to rank with confidence.", "An order of the f orbitals strains the crystal by up to 0.3% and shifts atoms by up to 0.01 Å, which is averaged out in the structure that is given."]}, "run_times": {"this_property": ["r²SCAN+U single point, 4 runs (24 atoms, spin-polarised): from 34 s to 75 s (both of those: 16 k-points) on 16 vCPUs (Intel Xeon), summing to 3.4 min.", "r²SCAN+U single point, 2 runs (24 atoms, 16 k-points, spin-polarised): 68 s to 2.1 min each on 4 vCPUs (Intel Xeon).", "UppASD, classical Heisenberg Monte Carlo temperature scan with the model's ground state and spin waves (1 spin and 6 couplings per cell, supercells of some thousands of spins): 19 s on 16 vCPUs (Intel Xeon).", "Together these used 72 vCPU-minutes."]}}